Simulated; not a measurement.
{"formula": "ZnS", "space_group": "P6_3mc", "property": "point defect", "of": {"defect": "S vacancy", "site": ["S", "2b", "1/3", "2/3", 0.2916]}, "method": {"name": "r²SCAN supercell at one k-point, searched from several starting structures in PBEsol, corrected for its size, and set against HSE06's band edges, with the energies of the states that are stable or nearly so from a larger supercell of 192 atoms", "program": "VASP 6.6.1, with our DFT code for the band edges and the permittivity, and pydefect 0.10.1 for the correction", "known_error": "Seven anion vacancies' levels were 0.6 eV from measured ones on average; formation energies were 0.5 eV off for Schottky and Frenkel pairs, nearly all in halides, and a like calculation of neutral oxygen vacancies was 0.8 eV off; those tests had no larger supercell."}, "notes": ["The remaining notes are on the crystal's structure and ground state.", "The gap in r²SCAN is typically 20 to 30% too narrow, by our tests."], "caution": "Some of these results are doubtful; see the notes after them.", "values": {"host_band_gap_eV": 3.39, "stable_charges": [2, 0, -1, -2], "transition_levels": [{"charges": "+2/0", "above_valence_band_eV": 1.62, "below_conduction_band_eV": 1.77}, {"charges": "0/-1", "above_valence_band_eV": 2.96, "below_conduction_band_eV": 0.43}, {"charges": "-1/-2", "above_valence_band_eV": 3.0, "below_conduction_band_eV": 0.39}], "formation_energy_with_fermi_level_at_valence_band_top_eV": {"+2": -1.2, "+1": 0.84, "0": 2.03, "-1": 4.99, "-2": 7.99}, "formation_energy_with_fermi_level_in_mid_gap_eV": 2.03, "growth_for_these_energies": {"favours_the_defect": "most", "chemical_potentials_from_elements_at_0_K_eV": {"S": -1.96}, "in_equilibrium_with": ["elemental Zn"]}, "opposite_growth": {"chemical_potentials_from_elements_at_0_K_eV": {"S": 0.0}, "in_equilibrium_with": ["elemental S"], "adds_to_formation_energy_eV": 1.96}, "unpaired_electrons": {"+2": 0, "0": 0, "-1": 1, "-2": 0}, "capture_of_a_carrier": {"charge_before": 1, "captures": "hole", "zero_phonon_line_eV": 2.04, "relaxation_energy_eV": 1.14, "mean_phonon_energy_meV": 18, "huang_rhys_factor": 64.6, "classical_barrier_to_nonradiative_capture_eV": 0.18, "emission_peak_if_radiative_eV": 0.9, "emission_width_at_300_K_eV": 0.58}}, "structure": {"cell": {"a": 3.81, "c": 18.689}, "sites": [["Zn", "2a", 0, 0, 0], ["Zn", "2b", "1/3", "2/3", 0.1668], ["Zn", "2b", "1/3", "2/3", 0.8332], ["S", "2a", 0, 0, 0.1251], ["S", "2b", "1/3", "2/3", 0.2916], ["S", "2b", "1/3", "2/3", 0.9581]], "relaxed_in": "r²SCAN", "starting_structure": "a calculated one from the Materials Project"}, "ground_state": {"method": "r²SCAN", "program": "our DFT code", "energy_above_hull_meV_per_atom": 0, "magnetic_order": "none"}, "notes_on_the_results": {"notes": ["Charges from +2 to −2 were calculated, in a supercell of 84 atoms whose images lie 10.1 Å apart. There, at one mean-value k-point, away from Γ, VASP relaxed 39 defect structures with PBEsol, and then, with r²SCAN, the best at each charge that the defect held. A relaxation stops, often at its first step in the second functional, once it is predicted to gain under 4 meV more in the first or 8 meV in the second, and that gain is counted. One that runs out of steps may have up to 50 meV left. The size correction (after Kumagai and Oba) uses a static permittivity of 8.4 to 8.6 by axis. Each of three sites of S had its own search through the charges. The numbers here are for the site S2, on which the defect costs least in r²SCAN, to within 0.1 eV, in mid-gap.", "Aligned by the mean electrostatic potential, HSE06's valence-band top lies 0.46 eV below r²SCAN's, and its conduction-band bottom 0.20 eV above r²SCAN's, whose gap is 2.73 eV with the supercell's settings. Unless it is said below, a deep level stays put while those edges move, so its depth changes by that edge's shift.", "With r²SCAN, VASP also relaxed the states that are stable or nearly so in a larger supercell, of 192 atoms whose images lie 15.2 Å apart, and corrected them likewise. That changed their energies by −0.03 eV at +2, −0.02 eV at +1, 0.00 eV at 0, +0.02 eV at −1 and +0.09 eV at −2. The results include those changes, while the structures, the relaxation that follows a capture and any other state's energy are the first cell's. Counting from the valence-band top, the first cell alone gave (+2/0) at 1.60 eV; (0/−2) at 2.93 eV.", "The level (+2/0) takes more than one electron at once (negative U), and there the charge +1 lies 0.43 eV higher.", "At a charge of +2, its 4 nearest Zn (at first 2.33 Å away) move about 0.6 Å outwards. At a charge of 0, its 4 nearest Zn (at first 2.33 Å away) move by up to 0.5 Å outwards and 0.5 Å inwards. At a charge of −1, with one unpaired electron and 59% of the atoms' spin on four Zn, its 4 nearest Zn (at first 2.33 Å away) move about 0.45 Å inwards. At a charge of −2, its 4 nearest Zn (at first 2.33 Å away) move about 0.45 Å inwards.", "At a charge of +1 the defect can capture a hole from the valence-band top, which frees 2.04 eV. The atoms then move, by 7.3 amu^½ Å in mass-weighted distance, and give 1.14 eV to phonons, so the emission peaks at 0.90 eV. Of that relaxation, 0.12 eV is the correction for the cell's size, mostly for the ions' polarisation beyond it. The motion and its forces are only those within the cell. By the forces that set off that motion, the phonons' mean energy is 18 meV, and so the Huang–Rhys factor is 65. That makes the band 0.33 eV wide at half its height in the cold, and 0.58 eV at 300 K. The two states' parabolas cross 0.18 eV up, which is the classical barrier to capture without light. Any error in HSE06's gap passes into these energies. This capture is at the level (+2/+1), 2.04 eV above the valence-band top and 1.35 eV below the conduction-band bottom. That isn't among the levels above, since the state at a charge of +1 misses being stable by 0.43 eV where it comes nearest. In that state, with one unpaired electron and 44% of the atoms' spin on three Zn, its 4 nearest Zn (at first 2.33 Å away) move by 0.1 to 0.4 Å outwards. Stiff modes rule the phonons' mean energy, so the Huang–Rhys factor is a lower bound. In our tests in GaN, this method's emission peaks were 0.15 to 0.9 eV too low.", "The levels on the other sites are only for information, and are from r²SCAN's energies in the first supercell, counted from HSE06's valence-band top. On S1 it costs 0.02 eV less in mid-gap, and has (+2/0) at 1.58 eV; (0/−2) at 2.99 eV. On S3 it costs 0.10 eV more in mid-gap, and has (+2/0) at 1.62 eV; (0/−1) at 2.84 eV; (−1/−2) at 2.95 eV.", "With the Fermi level less than 0.60 eV above the valence-band top its energy is below zero, so it would form until it had pushed the Fermi level back.", "The charge −1 is stable by only 0.02 eV, which is within this method's error, so it may not be stable at all. An element's sites are numbered in the order in which the structure lists them. HSE06 often makes so wide a gap too narrow, by a few tenths of an eV or, in the widest, by over 2 eV, so levels may lie further from one edge or both than is given, and one just inside the true gap may be missed. The edges' error also passes into the formation energies of charged states, and of those with a shallow or localised carrier.", "Another form of this crystal is 1 meV per atom lower, so this one may be unstable to a distortion that this supercell can't hold."]}, "run_times": {"this_property": ["Our DFT code, r²SCAN single point (12 atoms, 72 k-points): 22 s on 4 vCPUs (Intel Xeon).", "Our DFT code, HSE06 single point (12 atoms, 72 k-points): 31 s on 16 vCPUs (AMD EPYC).", "Our DFT code, r²SCAN single point with band energies (12 atoms, 128 k-points, bands at 4 k-points): 31 s on 4 vCPUs (Intel Xeon).", "Our DFT code, r²SCAN DFPT Γ-point phonons, permittivity and Born charges with their ground state (12 atoms, 98 k-points, further k-points of its own for the field's response): 44 s on 16 vCPUs (AMD EPYC).", "pydefect, finite-size charge corrections, 48 runs: 2 to 3 s each on 4 vCPUs, summing to 1.9 min.", "Its runs, timed or not, include those on the perfect crystal, and any on an element, but not those behind its hull of competing phases."]}}